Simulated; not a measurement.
{"formula": "Mn3As", "space_group": "Cmcm", "property": "surface energy and work function", "of": {"face": "(1 1 0)", "termination": "Mn, with As at 0.40 Å beneath it as cut"}, "method": {"name": "r²SCAN on a slab", "program": "dft", "known_error": "In our r²SCAN tests on four faces of Fe and Ni, work functions were 0.25 to 1.0 eV too low, and Fe's mean surface energy matched measurement; other magnets' are untested."}, "notes": ["The slab was started in the crystal's magnetic order, and no other was tried at the face.", "The surface stress is rough: in our test on one face of a metal, it went from 0.8 to 1.9 N/m with the mesh and the thickness.", "The moments are sizes, for each element's outermost atoms, however deep those lie. Each is within a sphere whose radius is about 0.4 of its atom's shortest bond, so a change in that bond at the face changes the value by that alone.", "The cut breaks 30.6 Mn–Mn (2.65 to 2.88 Å) and 18.4 Mn–As (2.59 to 2.75 Å) bonds per nm², for the two new faces together.", "The slab is bare and stoichiometric. A learned potential (PET-OMat) chose its cut and starting positions, from which r²SCAN relaxed it. A reconstruction may have been missed, and no other thickness was tried.", "The remaining notes are on the crystal's structure and ground state.", "r²SCAN can give a metal moments that are too large, or that the real one lacks, and can choose the wrong order.", "r²SCAN's large moments on Mn made several metals' volumes over 5% too large in our tests."], "structure": {"cell": {"a": 3.846, "b": 16.517, "c": 3.85}, "sites": [["Mn", "4c", 0, 0.0562, 0.25], ["Mn", "4c", 0, 0.4448, 0.25], ["Mn", "4c", 0, 0.8148, 0.25], ["As", "4c", 0, 0.6613, 0.25]], "relaxed_in": "r²SCAN", "starting_structure": "a calculated one from the Materials Project", "slab": {"atoms": 24, "thickness_A": 11.2, "surface_cell": {"a": 3.85, "b": 8.48, "gamma": 90.0}}}, "values": {"surface_energy_J_per_m2": 1.39, "work_function_eV": 3.9, "tensile_surface_stress_averaged_over_directions_N_per_m": 0.9, "outer_atoms_move_out_from_slab_middle_A": {"Mn": 0.1}, "moment_within_spheres_of_topmost_atoms_μB": {"Mn": 4.15}, "their_moment_within_spheres_in_the_crystal_μB": {"Mn": 3.45}}, "ground_state": {"method": "r²SCAN", "program": "dft", "energy_above_hull_meV_per_atom": 0, "magnetic_order": "antiferromagnetic"}, "run_times": {"this_property": ["The learned potential PET-OMat, first guess at the structure, which DFT may not use (8 atoms): 7 s on 4 vCPUs (Intel Xeon).", "The learned potential PET-OMat, screening and relaxations of candidate slabs, 3 runs (at most 96 atoms): from 23 s (1 face) to 2.1 min (14 faces) on 16 vCPUs (AMD EPYC), summing to 3.4 min.", "r²SCAN relaxation in a fixed cell (16 atoms, 100 k-points, spin-polarised, cell with vacuum, 4 steps): 5 s on one H100 GPU.", "r²SCAN relaxation in a fixed cell, 2 runs (24 atoms, 50 k-points, spin-polarised, cell with vacuum, 6 steps): 2.9 to 3.5 min each on 16 vCPUs (AMD EPYC).", "r²SCAN single point, 2 runs (spin-polarised): 5 s (16 atoms, 225 k-points, cell with vacuum) and 5 s (8 atoms, 1,800 k-points) on one H100 GPU.", "r²SCAN single point, 4 runs (spin-polarised): from 77 s (8 atoms, 1,785 k-points) to 3.0 min (24 atoms, 105 k-points, cell with vacuum) on 16 vCPUs (AMD EPYC), summing to 8.5 min.", "Together these used 4.9 vCPU-hours and 15 s of an H100.", "These runs were for 3 cuts of its faces together."]}}